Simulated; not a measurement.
{"formula": "Sr3Co2RhO9", "space_group": "C2", "property": "effective masses", "method": {"name": "r²SCAN+U without spin–orbit coupling or phonons, as the bare bands' conductivity masses, averaged over each edge's carriers at 300 K", "program": "The DFT code and BoltzTraP2 26.3.1"}, "notes": ["A carrier's mass is the harmonic mean over directions.", "The distance to the next band is the least at one k-point, among the states within 0.1 eV of the edge.", "The moments are held in their order, which a real crystal may have lost at 300 K. Another order, even of nearly the same energy, can halve or double a heavy mass.", "Values are capped at 50 mₑ. A heavier mass is only rough, and the interpolation's noise can make it far too light.", "These masses can depend strongly on the U, and with the same U two codes differed by a quarter in one of our tests. Real carriers in such a crystal may hop as small polarons, which are left out.", "The remaining notes are on the crystal's structure and ground state.", "r²SCAN+U can choose the wrong magnetic order, or give one to a crystal that really has none.", "With a U, an order of the d orbitals can distort a crystal far more than it really does."], "caution": "Some of these results are doubtful; see the notes after them.", "structure": {"cell": {"a": 9.639, "b": 5.5, "c": 6.763, "beta": 90.83}, "sites": [["Sr", "2a", 0, 0, 0], ["Sr", "4c", 0.1657, 0.5013, 0.3299], ["Co", "4c", 0.1666, 0.5015, 0.8488], ["Rh", "2b", 0, 0.0045, 0.5], ["O", "2a", 0, 0.4865, 0], ["O", "4c", 0.0842, 0.7616, 0.6641], ["O", "4c", 0.088, 0.2583, 0.6585], ["O", "4c", 0.1587, 0.0027, 0.3333], ["O", "4c", 0.247, 0.2317, 0.0016]], "relaxed_in": "r²SCAN+U (U = 2.3 eV on Co)", "starting_structure": "a calculated one from the Alexandria database"}, "values": {"electron_mass_mₑ": 1.4, "electron_masses_by_direction_mₑ": {"along b": 0.47, "along a": 15, "along c": "over 50"}, "electron_density_of_states_mass_mₑ": 3.8, "effective_density_of_conduction_states_at_300_K_per_cm3": 1.9e+20, "distance_to_the_next_conduction_band_of_its_spin_eV": 0.16, "hole_mass_mₑ": 5.8, "hole_masses_by_direction_mₑ": {"at 3° from a": 4.3, "along b": 4.8, "at 3° from the normal to the ab plane": 14}, "hole_density_of_states_mass_mₑ": 5.5, "effective_density_of_valence_states_at_300_K_per_cm3": 3.3e+20, "distance_to_the_next_valence_band_of_its_spin_eV": 0.0}, "ground_state": {"method": "r²SCAN+U", "program": "dft", "energy_above_hull_meV_per_atom": 20, "magnetic_order": "antiferromagnetic", "kind_of_order_is_decided_in_this_method": false}, "notes_on_the_results": {"notes": ["Electrons: 0.47 mₑ along b, 15.3 along a and 370 along c, with a harmonic mean of 1.36. Their density-of-states mass, with all bands and valleys, is 3.79 mₑ. At the edge's own wavevector, the next band of its spin lies 0.66 eV higher. Among the states within 0.1 eV of the edge, that vertical distance falls to about 0.16 eV.", "The gap of these bands, 0.27 eV, is well under HSE06's, 0.86, but HSE06 can overstate the gaps of such compounds, so either may be the nearer.", "The real crystal may be a metal, without these band edges.", "The magnetic cell is twice as large as the crystal's primitive cell. That folds the bands, so the next band can be the same one, brought from another wavevector.", "The remaining notes are on the crystal's structure and ground state.", "The crystal's relaxation began in space group P-3m1 with 15 atoms in the primitive cell, and didn't keep that symmetry.", "The crystal has moments on Rh, which has no U, and in our tests on such compounds so narrow a gap in r²SCAN+U was typically a seventh of HSE06's.", "The ground state leaves out spin–orbit coupling, which is strong on Rh, and can change or remove the moments, and with them the order and any gap."], "on_the_method": {"known_error": "We have no test on magnets or on bands as narrow as its holes', whose masses depend strongly on the functional and the U, and whose real carriers often hop as small polarons."}}, "run_times": {"this_property": ["r²SCAN+U single point with band energies, 6 runs (30 atoms, 120 k-points, spin-polarised): from 53 s (bands at 43 k-points) to 4.7 min (bands at 320 k-points) on 16 vCPUs (AMD EPYC), summing to 19 min.", "BoltzTraP2, band interpolation and Boltzmann transport (30 atoms, 22 bands, 807 irreducible k-points): 36 s on 4 vCPUs (AMD EPYC).", "Together these used 5.2 vCPU-hours."]}}